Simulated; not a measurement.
{"formula": "MnAuSb", "space_group": "F-43m", "property": "Bader charges", "method": {"name": "r²SCAN, with Bader's analysis of the density", "program": "our DFT code", "known_error": "In our tests on over 100 crystals, our DFT code's and VASP's mean charges of an element differed by 0.01 e in the median, and by about 0.3 e at most, in perchlorates, where our DFT code's match a calculation with all the electrons."}, "notes": ["A Bader charge is not an oxidation state: in a salt it's usually smaller, and in an alloy it also counts how the atoms share the space.", "Our own script averages the atoms' charges, and gives any maximum of the density on a bond between two like atoms of a non-metal or metalloid to those atoms.", "Electrons between the atoms, as in an electride, count as an atom's unless the density has a maximum there.", "The values leave out spin–orbit coupling.", "The remaining notes are on the crystal's structure and ground state.", "A crystal with this formula and space group has been made, but this one began from another, predicted structure, and needn't have the same arrangement of atoms.", "r²SCAN can give a metal moments that are too large, or that the real one lacks, and can choose the wrong order.", "r²SCAN's large moments on Mn made several metals' volumes over 5% too large in our tests."], "structure": {"cell": {"a": 6.336}, "sites": [["Mn", "4a", 0, 0, 0], ["Au", "4c", 0.25, 0.25, 0.25], ["Sb", "4d", 0.75, 0.75, 0.75]], "relaxed_in": "r²SCAN", "starting_structure": "a calculated one from the Open Quantum Materials Database"}, "values": {"mean_charges_e": {"Mn": 0.79, "Au": -0.64, "Sb": -0.15}, "mean_basin_volumes_Å3": {"Mn": 12.1, "Au": 25.0, "Sb": 26.5}}, "ground_state": {"method": "r²SCAN", "program": "our DFT code", "energy_above_hull_meV_per_atom": 115, "magnetic_order": "ferromagnetic"}, "notes_on_the_results": {"notes": ["The remaining notes are on the crystal's structure and ground state.", "Another structure of this formula, a measured one (COD 1510238) in space group F-43m too but with its atoms arranged differently, lies 80 meV per atom below the crystal."]}, "run_times": {"this_property": ["Our DFT code, r²SCAN single point with Bader charges (3 atoms, 16×16×16 k-mesh, spin-polarised): 78 s on 4 vCPUs (Intel Xeon)."]}}